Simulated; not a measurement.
{"title": "A matched pair for the selective deposition of Ru: Ru(EtCp)(dmpd), with no inhibitor, on W(110) and on SiO₂", "precursor": "Ru(EtCp)(dmpd) [(2,4-dimethylpentadienyl)(ethylcyclopentadienyl)ruthenium]", "co-reactant": "H₂ [hydrogen]", "series": ["Selective deposition: Ru(EtCp)(dmpd) [(2,4-dimethylpentadienyl)(ethylcyclopentadienyl)ruthenium], with no inhibitor, on two surfaces. The first is each member in turn, and the second is amorphous SiO₂ with 4.1 OH per nm²", "Selective deposition: each precursor, with no inhibitor, on two surfaces. The first is bare W(110), and the second is amorphous SiO₂ with 4.1 OH per nm²"], "method": "Plane-wave PAW DFT, on periodic slabs. Learned potentials quenched any glass and proposed the poses and paths, and r²SCAN+rVV10 refined the lowest, so it gives the structures, bond lengths and charges. The other functionals' energies are single points on those structures, with hybrids only where the slab has a gap. A lower pose or path may exist, and only a few sorts of first reaction were searched.", "known_errors": "Such calculations failed our test of whether they predict a measured selectivity. A kinetic rule, which we fixed beforehand, turned their energies into a call of growth on one surface, on the other, or with no selectivity. It was right for 22 of 50 published cases (44%), where always saying “no selectivity” is right for 25. Of the 25 selective cases it got 6 and had 3 backwards, and it called 9 of the other 25 selective. Where all the functionals agreed it was right for 19 of 38. On 24 further cases it got 11, as does that same guess. This tests the slabs, the energies and that rule together, and says nothing of any one energy's accuracy. The simpler comparisons of rates that are given here weren't tested themselves, and neither they nor the methods' agreement should be read as a forecast of whether or where a film grows. Each surface is one small, ideal patch, which is taken to stay as it is. A rate is that of the most reactive site that was found, however scarce, so a face with few such sites can seem as reactive as one with many. Steps, grain boundaries, dirt, later reactions, the precursor's decomposition in the gas and the growth of nuclei are left out, so a ratio of first steps' rates isn't a film's selectivity. This method's transition states missed our check against measurements: r²SCAN+rVV10 put 18 of 19, mostly of small molecules on silicon and metals, lower against the gas than experiments do, and was off by 0.38 eV on average (76% of their mean size, or 3.7 decades in a rate at 250 °C), and rev-vdW-DF2 by 0.30 eV (59%). A second check judged r²SCAN+rVV10's mean errors by pass marks that we fixed beforehand. Its measurements are mostly of small molecules, and its desorptions mostly of weakly bound ones, near 200 K. The 55 free-energy barriers to desorption from metals were 22% off, mostly too high, which passes, but is no better than guessing one value for all (rev-vdW-DF2 was 30% off, mostly too low, and misses). Without Au and Ag r²SCAN+rVV10's error is 32%, which would miss. The 31 on bare oxides and graphite were 18% off, which passes (rev-vdW-DF2 was 29% off, and misses). The 20 prefactors of desorption were 1.5 decades off, mostly too high, which only just passes, but is no better than guessing one value for all. The 16 free-energy barriers to a first reaction on metals were 26% off, mostly too low, which misses (rev-vdW-DF2 was 26% off, mostly too low, and misses). The 14 free-energy barriers to a layer's decomposition on metals were 51% off, mostly too high, which misses, and is no better than guessing one value for all (rev-vdW-DF2 was 50% off, and misses). The worst was four times too high, in a perfect layer that left its fragments no free site, and 3 more layers gave no value. The 10 chances that a precursor reacts at a collision were 4.2 decades off, too high in 8, which misses, and is no better than guessing one value for all (rev-vdW-DF2 was 4.0 decades off, too high in 8, and misses). About half of those references are our estimates from the dose that saturates a face, whereas the calculation is for its best site. The 12 chances that H₂ or CH₄ reacts at a collision with a metal were 1.6 decades off, too high in 12, which passes (rev-vdW-DF2 was 1.0 decades off, too high in 10, and passes). The 43 full layers' densities were 27% off, which misses. On metals the outcome was right for 42 of 43 molecules that react on heating, and 18 of 27 that leave whole, which misses. Another 5 of its slowest cases hadn't ended. No rate was checked for a precursor of Mo, Ru or Hf, on a native oxide, or for any precursor on a layer. The SiO₂ slab isn't in its lowest form. The values here count from the slab as it was prepared, unless they say otherwise.", "definitions": "Energies are electronic ones, in eV, with no zero-point term. A binding energy, a top and a reaction energy count from the surface and the molecule apart, and are negative where they lie lower. A reaction's top is its highest saddle, or what stands in for one, and its products may lie higher still. Its barrier is that top above the whole molecule's bound state, as it's given. No barrier was searched between that state and the gas or a path's start, so the desorption barrier is taken as the binding's size. A reaction's values are those of the site where its path was followed, and its product may lie lower at another. A table of the fastest reaction's rates takes each method's own fastest at each temperature. A star marks what is bound to the surface, and ·H a molecule or ligand that has taken up a hydrogen.", "rates": {"about": "Rates are by transition-state theory, from each named method's energies on r²SCAN+rVV10's structures, with a value for each temperature. The spread is the range of the methods' logarithms. rev-vdW-DF2 and optB88-vdW are close kin, so their agreement shows little. Gases are ideal, with their translation, rigid rotation, symmetry number and spin. Calculated vibrations are r²SCAN+rVV10's harmonic ones, of the whole molecule and of the surface's light atoms that it engages. A small imaginary one counts as real, and any under 50 cm⁻¹ is raised to that. Estimated vibrations come from a rule of ours, which turns a gas's rigid motions into soft vibrations and is fitted to calculated ones, so their prefactors are only typical ones. On 919 calculated states, most of them outside that fit, it misses the free energy's thermal part by 12% on average (about 13-fold in a rate at 280 °C), and by far more with bulky ligands, so it's shifted to match a like calculated state where there is one. Where H₂ meets a precursor's fragment, the estimate for a top or an added product is instead the median of the like calculated ones, which misses those by 7% on average. Every site is taken to cover 0.2 nm², to match the calculated one, to ignore its neighbours and to trap each molecule that strikes it while it's empty. Desorption follows from that by detailed balance. “At once” marks a constant over kT/h, about 10¹³ s⁻¹, where this theory fails and no spread is given. A reaction's rate is how fast an unreacted site is converted for good, if that were its only reaction. A product can fall back until its by-product leaves, or until a further step uses it up, which is assumed to take a second. Only the time that a site spends unreacted is counted, so a rate can exceed that step's. An H atom that splits off an arriving molecule on a metal is assumed not to return. The rate includes the wait for a molecule, so it can't exceed the collisions, and methods that all reach that limit may still differ on the barrier. Tunnelling, other conformers and a weakly bound molecule's free gliding are left out, so the spread isn't the whole error. These are single steps on an ideal face, and not rates of growth.", "celsius": [150, 250, 350], "pressures_Pa": {"precursor": 10, "co-reactant": 100}}, "surfaces": {"W(110)": {"is": "bare W(110)", "work_function_eV": {"r²SCAN+rVV10": 4.99}}, "SiO₂": {"is": "amorphous SiO₂ with 4.1 OH per nm²", "note": "This is one patch of 1.5 nm² of one glass, whose sites differ from each other and from other patches'. It has strained small rings, and hollows about 5 Å deep.", "slab's_band_edges_from_the_vacuum_eV": {"r²SCAN+rVV10": {"highest_filled": -8.15, "lowest_empty": -1.93}, "HSE06-D3(BJ)": {"highest_filled": -9.09, "lowest_empty": -1.75}}}}, "precursor_on_the_clean_surfaces": {"W(110)": {"doubts": ["Some of these results are doubtful; see the notes after them."], "whole_molecule": {"shortest_distances_Å": {"its Ru to the face's W": 2.56, "its C to the face's W": 2.11}, "its_most_stretched_bond": "Ru–C, by 72%", "bader_charge_of_the_bound_molecule_e": -2.12, "binding_energy_eV": {"r²SCAN+rVV10": -4.43, "rev-vdW-DF2": -3.83, "optB88-vdW": -3.51, "spread": "0.92 eV (21%)"}, "vibrations": "calculated"}, "fastest_reaction_by_r²SCAN+rVV10_at_250_C": {"equation": "Ru(EtCp)(dmpd) → Ru(dmpd)* + EtCp*", "doubts": ["Some of these results are doubtful; see the notes after them."], "sort": "scission of its Ru–EtCp bond", "lengths_at_its_top_Å": {"Ru–C, parting": 3.08}, "bader_charge_of_the_gas's_atoms_at_its_end_e": -2.61, "top_eV": {"r²SCAN+rVV10": -3.31, "rev-vdW-DF2": -2.8, "optB88-vdW": -2.6, "spread": "0.71 eV (21%)"}, "reaction_energy_eV": {"r²SCAN+rVV10": -5.02, "rev-vdW-DF2": -4.3, "optB88-vdW": -4.09, "spread": "0.93 eV (19%)"}, "vibrations": "calculated", "log10_prefactor_per_second_at_250_C": 14.5, "notes_on_the_results": {"doubts": ["One of its bonds parts where no saddle was located, so its saddle is that of another stage.", "Its saddle is very loose, or another motion's.", "On its path the molecule comes near its periodic image, so the values include that contact.", "Its reaction energy is that of a lower form of the product, to which no way was calculated."]}}, "other_reactions": [{"equation": "Ru(EtCp)(dmpd) → C₁₄H₁₉Ru* + H*, by C–H scission", "doubts": ["Some of these results are doubtful; see the notes after them."], "r²SCAN+rVV10": {"top_eV": -2.2, "reaction_energy_eV": -6.63}, "notes_on_the_results": {"doubts": ["Its top is a constrained structure, and no saddle.", "On its path the molecule comes near its periodic image, so the values include that contact."]}}], "notes_on_the_results": {"doubts": ["The bound molecule comes within 2.6 Å of its periodic image, so its energy includes that contact.", "The bound molecule has a bond far longer than in the gas (Ru–C, by 72%), so it's only loosely called whole. Its binding, and the barriers that count from it, are those of a molecule that has already opened or partly come apart."]}}}, "co_reactant_on_the_clean_surface": {"W(110)": {"doubts": ["Some of these results are doubtful; see the notes after them."], "whole_molecule": {"shortest_distances_Å": {"its H to the face's W": 1.87}, "its_most_stretched_bond": "H–H, by 21%", "bader_charge_of_the_bound_molecule_e": -0.18, "binding_energy_eV": {"r²SCAN+rVV10": -0.57, "rev-vdW-DF2": -0.42, "optB88-vdW": -0.35, "spread": "0.22 eV (39%)"}, "vibrations": "calculated", "desorption": {"log10_prefactor_per_second_at_250_C": 14.7, "log10_rate_constant_per_second": {"r²SCAN+rVV10": [8.5, 9.7, 10.5], "rev-vdW-DF2": [10.3, 11.1, 11.7], "optB88-vdW": [11.1, 11.8, 12.3], "spread": [2.6, 2.1, 1.8]}}}, "fastest_reaction_by_r²SCAN+rVV10_at_250_C": {"equation": "H₂ → H* + H*", "sort": "scission of its H–H bond", "lengths_at_its_top_Å": {"H–H, parting": 1.04}, "bader_charge_of_the_gas's_atoms_at_its_end_e": -0.98, "barrier_eV": {"r²SCAN+rVV10": 0.03, "rev-vdW-DF2": 0.04, "optB88-vdW": 0.05, "spread": "0.02 eV"}, "top_eV": {"r²SCAN+rVV10": -0.55, "rev-vdW-DF2": -0.38, "optB88-vdW": -0.3, "spread": "0.25 eV (45%)"}, "reaction_energy_eV": {"r²SCAN+rVV10": -1.77, "rev-vdW-DF2": -1.44, "optB88-vdW": -1.34, "spread": "0.43 eV (24%)"}, "vibrations": "calculated"}, "log10_rate_of_the_fastest_reaction_per_site_per_second": {"r²SCAN+rVV10": [6.3, 6.2, 6.2], "rev-vdW-DF2": [6.3, 6.2, 6.1], "optB88-vdW": [6.2, 6.2, 6.1], "spread": [0.1, 0.0, 0.1]}, "notes_on_the_results": {"doubts": ["The bound molecule has a bond far longer than in the gas (H–H, by 21%), so it's only loosely called whole."]}}}, "co_reactant_on_what_the_precursor_leaves_at_250_C": {"SiO₂": {"the_fragment": "It's the product of O–H* + Ru(EtCp)(dmpd) → O–Ru(EtCp)* + Hdmpd. The fragment is taken as given. By r²SCAN+rVV10 at 250 °C and 10 Pa it forms at 10^-3.0 s⁻¹ for each site. That first reaction has doubts of its own. An atom that is called the face's may be the fragment's.", "whole_molecule": {"shortest_distances_Å": {"its H to the face's Ru": 1.74}, "its_most_stretched_bond": "H–H, by 15%", "bader_charge_of_the_bound_molecule_e": -0.03, "binding_energy_eV": {"r²SCAN+rVV10": -0.43, "rev-vdW-DF2": -0.35, "optB88-vdW": -0.35, "HSE06-D3(BJ)": -0.4, "ωB97M-V": -0.42, "spread": "0.08 eV (19%)"}, "vibrations": "calculated", "desorption": {"log10_prefactor_per_second_at_250_C": 15.3, "log10_rate_constant_per_second": {"r²SCAN+rVV10": [11.4, 12.1, 12.6], "rev-vdW-DF2": [12.3, 12.9, "at once"], "optB88-vdW": [12.3, 12.9, "at once"], "HSE06-D3(BJ)": [11.7, 12.4, 12.8], "ωB97M-V": [11.4, 12.2, 12.7], "spread": [0.9, 0.8, null]}}}, "fastest_reaction_by_r²SCAN+rVV10_at_250_C": {"equation": "Ru(EtCp)* + H₂ → RuH* + EtCpH", "doubts": ["Some of these results are doubtful; see the notes after them."], "sort": "transfer of its hydrogen to the fragment's EtCp", "lengths_at_its_top_Å": {"H–H, parting": 2.65, "H–C, forming": 2.07, "Ru–H, forming": 1.59}, "barrier_eV": {"r²SCAN+rVV10": 1.5, "rev-vdW-DF2": 1.35, "optB88-vdW": 1.42, "HSE06-D3(BJ)": 1.62, "ωB97M-V": 1.79, "spread": "0.44 eV (29%)"}, "top_eV": {"r²SCAN+rVV10": 1.08, "rev-vdW-DF2": 1.01, "optB88-vdW": 1.07, "HSE06-D3(BJ)": 1.22, "ωB97M-V": 1.37, "spread": "0.36 eV (33%)"}, "reaction_energy_with_the_by_product_in_the_gas_eV": {"r²SCAN+rVV10": 3.79, "rev-vdW-DF2": 3.8, "optB88-vdW": 3.93, "HSE06-D3(BJ)": 3.65, "ωB97M-V": 3.51, "spread": "0.42 eV (11%)"}, "the_same_with_the_product_settled_to_a_lower_form_which_the_rates_do_not_use_eV": {"r²SCAN+rVV10": 2.72, "rev-vdW-DF2": 3.04, "optB88-vdW": 3.13, "HSE06-D3(BJ)": 2.62, "ωB97M-V": 2.64, "spread": "0.51 eV (19%)"}, "desorption_barrier_of_the_by_product_eV": {"r²SCAN+rVV10": 3.89, "rev-vdW-DF2": 3.82, "optB88-vdW": 3.94, "HSE06-D3(BJ)": 3.64, "ωB97M-V": 3.35, "spread": "0.59 eV (15%)"}, "vibrations": "calculated and estimated", "log10_prefactor_per_second_at_250_C": 12.9, "notes_on_the_results": {"doubts": ["By r²SCAN+rVV10 at 250 °C its product mostly falls back, so its rate rests on the assumed further step, and would be higher if that is quicker.", "Its saddle is very loose, or another motion's."]}}, "log10_rate_of_the_fastest_reaction_per_site_per_second": {"r²SCAN+rVV10": [-10.3, -10.3, -10.3], "rev-vdW-DF2": [-11.1, -11.0, -11.0], "optB88-vdW": [-11.2, -11.1, -11.1], "HSE06-D3(BJ)": [-11.8, -11.3, -11.2], "ωB97M-V": [-13.6, -12.8, -12.5], "spread": [3.3, 2.5, 2.2]}, "other_reactions": [{"equation": "Ru(EtCp)* + H₂ → RuH(EtCp)* + H*, with that H on an atom that held the fragment", "doubts": ["Some of these results are doubtful; see the notes after them."], "r²SCAN+rVV10": {"top_eV": 0.44, "reaction_energy_eV": 0.41}, "notes_on_the_results": {"doubts": ["At 250 °C its product mostly falls back.", "Its product is only a shoulder just past the saddle, and no settled form of it was found."]}}]}}, "comparison": {"about": "These are calculated steps on ideal slabs, and no forecast of whether or where a film grows, even where the methods agree. A rule that we built on such steps called 22 of 50 published cases of selective deposition rightly (44%), where always saying “no selectivity” gets 25. What follows comes from the same states as the rates above. The precursor's uptake is how often an empty site gains it for at least a second. Where the bound molecule stays that long, every collision is assumed to count, less any that a calculated saddle before that state turns back. Otherwise it's the collisions times the chance of its likeliest reaction that leaves its central atom there. It has a range where a product can fall back or carry that atom off, or where the whole molecule, if it ignored its neighbours, would fill most sites but leaves within a second, as the further step that uses that state up takes a second or no time. Where r²SCAN+rVV10 has a by-product leave within that second, its calculated exit is the further step, and gives no range.", "log10_of_the_precursor's_uptake_on_W(110)_over_that_on_SiO₂": {"r²SCAN+rVV10": ["0.0 to 7.8", 7.1, 5.8], "rev-vdW-DF2": ["0.1 to 9.6", 8.1, 6.6], "optB88-vdW": ["0.0 to 4.3", 4.3, 3.4], "spread": [5.3, 3.8, 3.2]}, "at_250_C": "By r²SCAN+rVV10, on W(110) the precursor binds by 4.4 eV and stays, and is assumed to be taken up at every collision, which is an upper limit, as any barrier on its way in is left out. On W(110) its bound state already has a bond far longer than in the gas, and so is partly reacted. On SiO₂ the precursor is taken up by reacting (O–H* + Ru(EtCp)(dmpd) → O–Ru(EtCp)* + Hdmpd), at very roughly 10^-3 s⁻¹. On SiO₂ the top is approximate, so the rate is rough. Its calculated uptake is at least tenfold faster on W(110) by all 3 methods."}, "run_times": {"about": "Measured hours of all the calculations that this pair draws on, most of which other records share. A card is a GPU.", "programs": ["dft", "dft", "PET-MAD-S 1.6.0", "dft-python", "simple-dftd3 1.7"], "r²SCAN+rVV10": {"core_hours": 1048.08, "card_hours": 0.22}, "rev-vdW-DF2": {"core_hours": 37.2}, "optB88-vdW": {"core_hours": 41.52}, "HSE06-D3(BJ)": {"core_hours": 38.29, "card_hours": 0.1}, "ωB97M-V": {"core_hours": 86.62, "card_hours": 0.32}, "searches, and other runs": {"core_hours": 308.36, "card_hours": 0.2}}}